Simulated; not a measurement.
{"material": "amorphous Si₇₇Y₁₈Ca₅ oxynitride with 43% N", "nominal_atomic_percent": {"Ca": 1.98, "N": 26.01, "O": 34.48, "Si": 30.42, "Y": 7.11}, "how_its_cells_were_made": "The learned potential PET-MAD-S 1.6 cooled 6 melts of about 99 atoms (starting temperature 3600 to 4300 K) at 79 to 95 K/ps, with its pressure corrected to DFT's, to 45% of their starting temperature, and then to 300 K in a few ps. VASP, in r²SCAN+rVV10 without spin, then relaxed each glass's atoms and volume at 0 K. Springs kept the hot anions from pairing. So fast a quench leaves more disorder than a real glass has, and the composition may really crystallise or unmix.", "cell": "Number 1 of 6. One cell's values scatter about the glass's.", "atoms_in_the_cell": {"Ca": 2, "N": 25, "O": 33, "Si": 29, "Y": 7}, "structure": {"method": "A learned potential's quench, last relaxed in r²SCAN+rVV10 by our DFT code.", "cubic_cell_side_angstrom": 10.712, "positions_angstrom": {"Ca": [[3.12, 4.71, 6.83], [8.77, 4.79, 1.08]], "N": [[7.22, 10.6, 8.23], [7.52, 8.66, 9.66], [7.47, 1.47, 1.32], [2.16, 8.83, 8.5], [4.52, 2.05, 0.33], [0.93, 7.42, 4.65], [8.36, 4.77, 7.25], [7.87, 6.01, 4.74], [6.04, 3.64, 4.5], [6.9, 2.4, 6.81], [1.98, 1.71, 2.16], [5.1, 1.03, 5.29], [5.06, 10.09, 10.09], [5.1, 8.5, 7.75], [5.55, 5.88, 6.45], [3.03, 2.3, 6.33], [10.49, 8.88, 1.91], [0.14, 3.38, 3.49], [2.4, 1.05, 10.18], [7.06, 2.49, 9.53], [4.83, 1.27, 8.25], [5.53, 5.9, 3.56], [3.4, 7.7, 6.05], [3.97, 4.2, 2.48], [9.96, 0.7, 2.88]], "O": [[6.49, 3.75, 1.65], [1.29, 1.17, 4.64], [3.3, 10.37, 6.72], [9.4, 2.24, 7.97], [9.53, 7.27, 6.51], [10.31, 5.16, 5.31], [9.68, 7.34, 10.33], [0.51, 9.33, 6.34], [9.41, 8.93, 4.48], [2.2, 6.17, 9.58], [2.81, 9.46, 4.04], [2.87, 4.85, 4.64], [5.17, 1.56, 2.74], [7.47, 1.31, 4.12], [2.28, 3.76, 0.24], [7.46, 5.85, 9.96], [4.18, 4.59, 9.0], [8.0, 9.91, 2.73], [7.94, 7.02, 1.4], [9.54, 2.91, 0.07], [5.78, 8.41, 4.96], [1.67, 3.97, 8.5], [1.35, 8.17, 0.23], [8.92, 2.9, 5.4], [10.1, 9.6, 8.65], [2.99, 6.95, 3.26], [3.88, 7.83, 10.61], [0.59, 3.03, 6.26], [3.53, 9.95, 1.54], [9.05, 0.46, 10.18], [5.63, 8.69, 1.89], [0.05, 6.09, 1.58], [1.02, 0.73, 7.53]], "Si": [[3.82, 5.57, 3.48], [2.82, 2.25, 0.72], [10.65, 7.56, 0.9], [2.49, 7.99, 4.57], [4.6, 9.08, 0.7], [6.44, 2.07, 5.16], [8.93, 5.81, 6.06], [5.61, 4.27, 2.9], [10.33, 3.54, 5.06], [6.36, 5.32, 5.05], [6.56, 1.49, 8.24], [9.64, 9.67, 3.04], [8.49, 3.1, 6.99], [2.68, 4.6, 9.6], [0.78, 9.79, 7.85], [4.15, 0.87, 9.81], [10.46, 8.18, 5.52], [4.14, 1.08, 6.69], [2.45, 7.73, 9.84], [6.11, 9.39, 8.87], [1.49, 1.68, 6.21], [5.16, 7.54, 6.23], [8.04, 7.26, 10.49], [8.57, 9.99, 9.14], [0.6, 1.79, 3.2], [3.45, 8.88, 7.32], [8.17, 0.87, 2.74], [5.87, 2.14, 1.37], [8.28, 1.89, 10.54]], "Y": [[4.79, 10.09, 3.59], [7.16, 7.68, 3.29], [6.39, 4.69, 8.55], [1.49, 10.31, 1.22], [3.48, 2.52, 4.0], [0.4, 2.4, 9.19], [0.94, 5.58, 3.46]]}}, "density": {"method": "The volume that VASP's r²SCAN+rVV10 gave after the learned potential's quench.", "known_error": "It was 4% from the measured density (root mean square) in 45 oxide glasses and dense films.", "g_per_cm3": 3.24}, "thermal_conductivity": {"method": "Calculated by the harmonic theory of Allen and Feldman, in r²SCAN+rVV10 without spin, by our plane-wave PAW DFT code. That relaxed the cell's atoms again at its volume, to 0.003 eV/Å, and found its force constants by perturbation theory, at 500 eV and Γ. They were interpolated to 4×4×4 wavevectors, with the long-ranged forces of the Born charges. A mode's diffusivity sums its couplings to the others by the heat flux, and we gave that sum's delta function a Gaussian's standard deviation of 1.6 meV, which is four spacings of the lower half of the modes. The modes have Bose–Einstein statistics, and the structure is frozen at every temperature. Anharmonicity, the long free paths of sound waves, any electrons' heat and a film's interfaces are left out.", "known_error": "It usually reads low, and it failed its check on films. For about 55 bulk oxide glasses at room temperature, it gave a median 0.8 of the measured value, and 0.65 to 1.1 for eight in ten. About a quarter of those were measured as diffusivities, which we multiplied by our own heat capacities. For 19 oxide and nitride films the median was 0.8 too, but that range was 0.5 to 1.6, and it predicted the changes between one laboratory's films no better than assuming none. In–Zn and In–Ga–Zn oxides read 0.45 to 0.75, and no oxide of Hf or Zr could be checked. Other temperatures are nearly unchecked, and the cold values can be much lower still, as Si₃N₄'s was at 100 K.", "at_300_k_w_per_m_k": 0.944, "along_x_y_and_z_at_300_k_w_per_m_k": [0.998, 0.909, 0.926], "by_temperature_w_per_m_k": {"100 K": 0.421, "150 K": 0.617, "200 K": 0.76, "250 K": 0.865, "300 K": 0.944, "400 K": 1.05, "500 K": 1.12, "600 K": 1.16}}, "dielectric_response": {"method": "Perturbation theory in r²SCAN+rVV10 by our DFT code, on a shifted 2×2×2 mesh, with the ions' part from the harmonic modes at Γ. One soft mode can dominate that part in a cell.", "known_error": "These weren't themselves checked against measurements. In 356 oxide cells both constants were a median 2% above those of a method in VASP, whose static constant erred by about 25% against measured oxides. That one was 1.6 to 1.8 times too high for five of nine films with much La or Zr, and only 0.4 to 0.6 of the four highest measured constants, those of Nb₂O₅, SrTa₂O₆, LaLuO₃ and a bismuth borate.", "electronic_dielectric_constant": 3.31, "static_dielectric_constant": 8.77, "mean_born_charges_e": {"Ca": 2.49, "N": -2.29, "O": -1.98, "Si": 3.18, "Y": 3.6}}, "run_times": ["r²SCAN+rVV10 relaxation, perturbation theory with a field and Allen–Feldman sums in our DFT code (96 atoms): 384 s on 16 vCPUs (AMD EPYC)."]}